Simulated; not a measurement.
{"material": "amorphous SiO₂/largely crystalline HfO₂ with an oxide layer of 75% B and 25% Ti", "family": "dipole layers between amorphous silica and largely crystalline hafnia", "design": {"dopant": "B", "codopant": "Ti", "share": 25}, "added_cations_1e14_per_cm2": {"B": 5.44, "Ti": 1.81}, "method": "Learned potentials made this structure. NEP89 quenched the two films, and PET-MAD relaxed them, and then, with every mass set to 25 u, melted the middle of the stack at 5000 K, held it at 3200 K for 4.5 ps, cooled it to 1400 K in 9 ps and then to 100 K, and relaxed it. r²SCAN at 500 eV (PAW, Γ point, dipole correction) then relaxed it for up to 12 steps, towards 0.12 eV/Å. Atoms tagged 0 stayed where the potentials put them, and those tagged 2 moved as one body. The undoped stacks' and crystalline oxides' values were calculated beforehand in the DFT code, with the same PAW files. A threshold shift is the vacuum step of a blank, which is the same stack with a layer of HfO₂, less this stack's.", "check_against_measurements": "This method missed its check: for six elements, differences between mean shifts were 0.32 V off, where 0.25 was allowed and predicting no change gives 0.44. That supports a large change's direction, and not its size. The other quantities are unchecked. No measured shift was compared for B. Measured with Ti alone, in other stacks: about +0.25 V for 1 nm of its oxide (Maeng et al., Applied Physics Letters 96, 082905, 2010).", "limits": "There is no silicon channel, gate metal or fixed charge, and the layer was put at the interface by hand. The potentials have no explicit long-range electrostatics. PET-MAD's energies favour large dipoles more than r²SCAN's do, so it probably exaggerates differences between layers. The slab's free faces can set its gap. The melt's height is fixed by an assumed volume for each oxide, which the added thickness mostly repeats.", "note": "This is one small glass. Its step scatters from glass to glass by 0.6 to 1.2 V, depending on the layer, so only the mean of many is a prediction. A state's shares are as the DFT code divides it among the atoms, and another division would give other shares.", "zero_of_the_shifts": "The blank only adds HfO₂ to HfO₂, which should shift nothing, yet its vacuum step lies 0.26 ± 0.05 V from that of the stack with no layer, for an unknown cause. So the zero of these shifts is unsure by about that much, and those from the blank were mostly more negative than the measured ones. This layer's mean shift is negative from the blank and positive from the stack with no layer, so the calculation doesn't show which way it moves a threshold.", "threshold_shift_of_all_cells_V": {"mean": -0.088, "standard_error": 0.072, "cells": 128, "mean_from_the_stack_with_no_layer": 0.177}, "r2SCAN": {"vacuum_step_hafnia_less_silica_eV": -1.909, "slab_gap_eV": 3.317, "highest_filled_state_shares": {"O": 0.95, "Si": 0.02, "Hf": 0.01, "Ti": 0.01, "B": 0.01}, "lowest_empty_state_shares": {"O": 0.21, "Si": 0.01, "Hf": 0.01, "Ti": 0.76, "B": 0.01}, "threshold_shift_V": 0.571, "largest_force_left_eV_per_angstrom": 0.069, "dopants": {"B": {"effective_coordination_number": 3.16, "oxygen_bond_angstrom": 1.391, "share_of_its_oxygens_on_Si": 0.17, "share_of_its_oxygens_on_Hf": 0.72}, "Ti": {"effective_coordination_number": 5.44, "oxygen_bond_angstrom": 1.96, "share_of_its_oxygens_on_Si": 0.5, "share_of_its_oxygens_on_Hf": 0.4}}, "Si_O_Si_bridges": 42, "oxygens_on_one_Si": 12, "O_O_bonds": 0}, "structure_from_the_learned_potentials": {"cell_angstrom": [10.5, 10.5, 29.0], "elements": "O Si O O O O Si O O O Si O O O Si O O Si O Si O Si O O O Si O Si Si O Si Si O O O O Si O O O O O Si O O O O O Si Si Si Si O O O O O O O O Si O O Si Si Si O O Si O Si O Hf O O O Hf Hf Hf O O O Hf Hf O O O Hf Hf O O Hf O O O O Hf O O Hf Hf Hf O O O O O O Hf O Hf O O O O O Hf O Hf Hf O Hf O Hf O O O O O O Hf O Hf O O O O O Hf Hf O O O O O Ti O O B O O B O B O B O B O O B O O Ti O", "tags": "101011110110010110111010100010111101110000100001001010100100000101101100222222211122122112121111122112221122211121212121212121212211221212111211111111111111111111111", "positions_angstrom": [[8.744, 3.565, 18.064], [9.276, 6.598, 8.892], [1.368, 10.229, 10.481], [2.996, 5.014, 5.174], [7.291, 2.476, 10.902], [8.713, 8.13, 12.65], [9.348, 4.03, 12.656], [10.209, 0.38, 12.638], [1.563, 6.036, 6.906], [8.78, 6.471, 10.43], [9.186, 2.187, 17.321], [9.256, 2.443, 7.459], [2.486, 1.594, 8.899], [10.432, 3.236, 13.555], [8.118, 1.306, 7.348], [9.216, 0.568, 10.316], [3.979, 5.963, 11.929], [5.619, 5.34, 8.446], [3.865, 0.723, 11.088], [2.795, 0.342, 9.923], [8.072, 3.034, 13.161], [3.418, 9.474, 7.429], [2.854, 4.513, 13.766], [8.483, 7.932, 8.373], [5.679, 1.612, 12.754], [4.455, 5.193, 5.877], [5.246, 6.572, 5.515], [1.819, 4.564, 6.242], [5.254, 0.328, 11.83], [4.248, 5.209, 7.535], [3.501, 4.068, 15.194], [0.72, 3.576, 10.422], [1.558, 6.599, 12.719], [9.783, 4.017, 11.08], [0.328, 7.123, 8.838], [6.622, 6.659, 11.922], [0.15, 0.639, 11.119], [1.885, 4.482, 11.156], [0.644, 3.569, 8.746], [4.739, 2.2, 7.592], [10.146, 8.079, 6.464], [4.772, 8.794, 6.853], [8.257, 6.731, 11.948], [6.522, 4.073, 7.926], [7.016, 1.912, 6.314], [3.622, 9.763, 9.031], [6.17, 6.789, 7.973], [6.549, 10.492, 10.889], [5.922, 2.996, 6.835], [5.887, 7.631, 6.6], [7.653, 1.021, 10.28], [8.675, 8.676, 6.948], [0.233, 1.784, 17.595], [8.685, 10.321, 6.996], [0.883, 2.077, 10.968], [0.257, 4.085, 6.139], [2.465, 3.141, 6.763], [8.842, 5.54, 12.905], [2.119, 8.528, 7.282], [7.323, 1.287, 8.763], [10.026, 3.853, 7.592], [3.101, 0.407, 6.696], [5.366, 3.873, 5.575], [5.492, 5.552, 11.585], [0.922, 7.451, 7.344], [6.659, 2.818, 12.342], [5.851, 4.197, 12.387], [9.201, 5.213, 7.993], [2.552, 5.341, 12.392], [5.479, 5.244, 10.01], [3.167, 1.871, 7.444], [7.318, 8.254, 6.11], [9.729, 2.316, 22.296], [8.374, 9.32, 23.756], [3.123, 5.816, 23.766], [8.374, 5.815, 23.758], [9.742, 5.814, 22.289], [7.072, 4.063, 23.395], [9.741, 9.317, 22.287], [9.278, 5.804, 20.148], [5.914, 3.67, 18.642], [9.436, 9.441, 20.122], [1.827, 7.565, 23.396], [7.079, 7.566, 23.387], [5.081, 9.575, 12.815], [8.315, 0.58, 21.806], [5.924, 2.318, 23.824], [7.867, 4.234, 19.663], [8.384, 7.582, 19.66], [3.065, 4.058, 21.815], [4.198, 5.332, 16.018], [1.819, 0.568, 23.403], [8.789, 7.972, 17.664], [4.224, 9.303, 20.214], [6.88, 6.034, 19.314], [4.516, 2.807, 15.144], [5.088, 5.526, 18.325], [0.671, 2.316, 23.826], [5.594, 4.063, 22.011], [4.421, 0.957, 15.93], [2.398, 4.305, 19.943], [4.489, 5.816, 22.294], [0.346, 4.063, 22.013], [5.934, 5.821, 23.816], [1.627, 6.086, 19.822], [6.912, 2.419, 20.262], [3.078, 7.568, 21.812], [5.593, 0.57, 22.011], [4.477, 2.317, 22.303], [3.711, 7.154, 18.169], [3.53, 0.68, 19.609], [6.967, 9.106, 19.175], [5.935, 9.314, 23.817], [6.02, 7.013, 17.029], [5.604, 7.567, 22.0], [2.894, 0.108, 15.122], [7.072, 0.569, 23.395], [4.41, 2.491, 20.216], [4.489, 9.318, 22.295], [0.335, 0.677, 19.218], [3.115, 2.319, 23.784], [2.738, 7.848, 19.713], [8.316, 4.057, 21.807], [6.688, 8.832, 17.154], [0.682, 5.819, 23.82], [1.927, 9.774, 19.37], [3.123, 9.319, 23.768], [1.833, 2.013, 19.793], [0.345, 0.57, 22.012], [3.064, 0.58, 21.817], [1.326, 9.482, 15.549], [2.219, 7.785, 15.891], [1.821, 4.063, 23.402], [8.366, 2.318, 23.775], [4.177, 5.573, 20.154], [0.356, 7.566, 22.003], [6.345, 0.705, 15.482], [8.329, 7.568, 21.802], [7.642, 0.543, 19.78], [4.099, 7.43, 16.05], [8.882, 2.331, 15.746], [0.681, 9.313, 23.819], [5.634, 1.056, 18.887], [9.904, 8.27, 15.549], [0.833, 8.721, 13.599], [9.38, 9.255, 13.927], [10.308, 0.271, 15.034], [0.244, 9.401, 17.401], [9.794, 8.552, 16.905], [7.587, 9.194, 15.311], [3.337, 1.689, 17.582], [4.203, 8.604, 13.214], [2.959, 8.549, 12.65], [7.244, 10.452, 14.855], [4.825, 9.398, 16.734], [2.902, 3.003, 17.332], [4.601, 7.764, 14.19], [1.778, 7.927, 12.988], [8.05, 0.33, 13.798], [3.27, 4.026, 18.199], [5.691, 2.435, 19.438], [8.404, 0.855, 17.978], [9.519, 1.898, 20.186], [9.521, 1.686, 14.174], [2.325, 3.402, 16.164]]}, "structure_after_r2SCAN": {"cell_angstrom": [10.5, 10.5, 29.0], "elements": "O Si O O O O Si O O O Si O O O Si O O Si O Si O Si O O O Si O Si Si O Si Si O O O O Si O O O O O Si O O O O O Si Si Si Si O O O O O O O O Si O O Si Si Si O O Si O Si O Hf O O O Hf Hf Hf O O O Hf Hf O O O Hf Hf O O Hf O O O O Hf O O Hf Hf Hf O O O O O O Hf O Hf O O O O O Hf O Hf Hf O Hf O Hf O O O O O O Hf O Hf O O O O O Hf Hf O O O O O Ti O O B O O B O B O B O B O O B O O Ti O", "tags": "101011110110010110111010100010111101110000100001001010100100000101101100222222211122122112121111122112221122211121212121212121212211221212111211111111111111111111111", "positions_angstrom": [[8.727, 3.408, 18.039], [9.276, 6.598, 8.892], [1.363, 10.228, 10.466], [2.996, 5.014, 5.174], [7.293, 2.458, 10.901], [8.734, 8.123, 12.609], [9.339, 4.023, 12.651], [10.221, 0.398, 12.622], [1.563, 6.036, 6.906], [8.776, 6.458, 10.424], [9.177, 2.05, 17.267], [9.256, 2.443, 7.459], [2.486, 1.594, 8.899], [10.424, 3.231, 13.551], [8.118, 1.306, 7.348], [9.214, 0.556, 10.307], [3.986, 5.951, 11.917], [5.619, 5.34, 8.446], [3.859, 0.717, 11.094], [2.794, 0.341, 9.92], [8.073, 3.021, 13.152], [3.418, 9.474, 7.429], [2.857, 4.462, 13.716], [8.483, 7.932, 8.373], [5.688, 1.588, 12.754], [4.455, 5.193, 5.877], [5.246, 6.572, 5.515], [1.819, 4.564, 6.242], [5.25, 0.311, 11.826], [4.248, 5.209, 7.535], [3.506, 3.984, 15.128], [0.711, 3.577, 10.413], [1.572, 6.581, 12.702], [9.775, 4.009, 11.077], [0.328, 7.123, 8.838], [6.623, 6.649, 11.927], [0.15, 0.642, 11.097], [1.886, 4.479, 11.126], [0.644, 3.569, 8.746], [4.739, 2.2, 7.592], [10.146, 8.079, 6.464], [4.772, 8.794, 6.853], [8.256, 6.722, 11.939], [6.522, 4.073, 7.926], [7.016, 1.912, 6.314], [3.622, 9.763, 9.031], [6.17, 6.789, 7.973], [6.54, 10.477, 10.88], [5.922, 2.996, 6.835], [5.887, 7.631, 6.6], [7.649, 1.004, 10.276], [8.675, 8.676, 6.948], [0.228, 1.674, 17.547], [8.685, 10.321, 6.996], [0.878, 2.08, 10.955], [0.257, 4.085, 6.139], [2.465, 3.141, 6.763], [8.833, 5.531, 12.903], [2.119, 8.528, 7.282], [7.323, 1.287, 8.763], [10.026, 3.853, 7.592], [3.101, 0.407, 6.696], [5.366, 3.873, 5.575], [5.497, 5.54, 11.581], [0.922, 7.451, 7.344], [6.659, 2.802, 12.338], [5.853, 4.181, 12.377], [9.201, 5.213, 7.993], [2.56, 5.322, 12.362], [5.487, 5.235, 10.008], [3.167, 1.871, 7.444], [7.318, 8.254, 6.11], [9.714, 2.112, 22.229], [8.359, 9.116, 23.689], [3.108, 5.612, 23.699], [8.358, 5.612, 23.691], [9.726, 5.611, 22.222], [7.057, 3.86, 23.328], [9.726, 9.113, 22.22], [9.248, 5.617, 20.084], [5.889, 3.508, 18.582], [9.451, 9.239, 20.065], [1.812, 7.362, 23.329], [7.063, 7.363, 23.32], [5.076, 9.56, 12.819], [8.3, 0.376, 21.739], [5.909, 2.114, 23.757], [7.826, 4.069, 19.614], [8.37, 7.404, 19.585], [3.05, 3.854, 21.748], [4.186, 5.242, 15.975], [1.804, 0.364, 23.336], [8.797, 7.858, 17.611], [4.212, 9.106, 20.151], [6.864, 5.883, 19.237], [4.537, 2.733, 15.083], [5.092, 5.384, 18.241], [0.656, 2.112, 23.758], [5.579, 3.86, 21.944], [4.428, 0.866, 15.839], [2.41, 4.117, 19.871], [4.474, 5.612, 22.226], [0.33, 3.86, 21.946], [5.918, 5.617, 23.749], [1.633, 5.89, 19.784], [6.888, 2.245, 20.201], [3.062, 7.364, 21.745], [5.578, 0.366, 21.944], [4.462, 2.114, 22.236], [3.716, 6.973, 18.127], [3.522, 0.491, 19.517], [6.966, 8.95, 19.131], [5.919, 9.111, 23.75], [6.014, 6.945, 16.978], [5.589, 7.364, 21.932], [2.922, 0.027, 14.999], [7.057, 0.365, 23.328], [4.398, 2.306, 20.149], [4.473, 9.114, 22.228], [0.319, 0.453, 19.108], [3.1, 2.115, 23.717], [2.729, 7.659, 19.651], [8.301, 3.853, 21.74], [6.675, 8.761, 17.109], [0.667, 5.616, 23.753], [1.939, 9.572, 19.265], [3.108, 9.115, 23.7], [1.843, 1.773, 19.704], [0.33, 0.367, 21.945], [3.049, 0.376, 21.75], [1.339, 9.456, 15.504], [2.206, 7.786, 15.981], [1.805, 3.859, 23.335], [8.35, 2.114, 23.708], [4.181, 5.364, 20.085], [0.341, 7.363, 21.936], [6.373, 0.608, 15.503], [8.314, 7.364, 21.735], [7.642, 0.392, 19.72], [4.076, 7.357, 16.021], [8.86, 2.241, 15.701], [0.666, 9.11, 23.752], [5.623, 0.893, 18.795], [9.919, 8.215, 15.513], [0.86, 8.697, 13.585], [9.372, 9.213, 13.931], [10.299, 0.21, 15.007], [0.183, 9.38, 17.368], [9.782, 8.479, 16.865], [7.615, 9.12, 15.262], [3.319, 1.538, 17.478], [4.173, 8.589, 13.168], [2.952, 8.544, 12.556], [7.273, 10.391, 14.839], [4.8, 9.301, 16.699], [2.883, 2.851, 17.232], [4.513, 7.731, 14.153], [1.789, 7.914, 12.934], [8.063, 0.291, 13.783], [3.234, 3.861, 18.107], [5.67, 2.266, 19.366], [8.401, 0.701, 17.905], [9.502, 1.66, 20.114], [9.549, 1.65, 14.122], [2.326, 3.268, 16.056]]}, "run_times": ["melt and quench of 2 cells with the learned potential PET-MAD, 64 runs (165 atoms): 2,406 to 5,073 s each on 4 vCPUs (AMD EPYC, Intel Xeon).", "r²SCAN relaxation, 128 runs (165 atoms): 118 to 1,093 s each on 16 vCPUs (AMD EPYC, Intel Xeon).", "HSE06 single point, 4 runs (165 atoms): 463 to 652 s each on 16 vCPUs (AMD EPYC, Intel Xeon)."]}